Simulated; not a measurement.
{"material": "amorphous SiO₂/largely crystalline HfO₂ with an oxide layer of 50% Ba and 50% Pa", "family": "dipole layers between amorphous silica and largely crystalline hafnia", "design": {"dopant": "Ba", "codopant": "Pa", "share": 50}, "added_cations_1e14_per_cm2": {"Ba": 3.63, "Pa": 3.63}, "method": "Learned potentials made this structure. NEP89 quenched the two films, and PET-MAD relaxed them, and then, with every mass set to 25 u, melted the middle of the stack at 5000 K, held it at 3200 K for 4.5 ps, cooled it to 1400 K in 9 ps and then to 100 K, and relaxed it. r²SCAN at 500 eV (PAW, Γ point, dipole correction) then relaxed it for up to 12 steps, towards 0.12 eV/Å. Atoms tagged 0 stayed where the potentials put them, and those tagged 2 moved as one body. The undoped stacks' and crystalline oxides' values were calculated beforehand in the DFT code, with the same PAW files. A threshold shift is the vacuum step of a blank, which is the same stack with a layer of HfO₂, less this stack's.", "check_against_measurements": "This method missed its check: for six elements, differences between mean shifts were 0.32 V off, where 0.25 was allowed and predicting no change gives 0.44. That supports a large change's direction, and not its size. The other quantities are unchecked. No measured shift was compared for Ba. No measured shift was compared for Pa.", "limits": "There is no silicon channel, gate metal or fixed charge, and the layer was put at the interface by hand. The potentials have no explicit long-range electrostatics. PET-MAD's energies favour large dipoles more than r²SCAN's do, so it probably exaggerates differences between layers. The slab's free faces can set its gap. The melt's height is fixed by an assumed volume for each oxide, which the added thickness mostly repeats.", "note": "This is one small glass. Its step scatters from glass to glass by 0.6 to 1.2 V, depending on the layer, so only the mean of many is a prediction. A state's shares are as the DFT code divides it among the atoms, and another division would give other shares.", "zero_of_the_shifts": "The blank only adds HfO₂ to HfO₂, which should shift nothing, yet its vacuum step lies 0.26 ± 0.05 V from that of the stack with no layer, for an unknown cause. So the zero of these shifts is unsure by about that much, and those from the blank were mostly more negative than the measured ones.", "threshold_shift_of_all_cells_V": {"mean": -0.665, "standard_error": 0.073, "cells": 128, "mean_from_the_stack_with_no_layer": -0.401}, "r2SCAN": {"vacuum_step_hafnia_less_silica_eV": -1.435, "slab_gap_eV": 2.479, "highest_filled_state_shares": {"O": 0.94, "Si": 0.04, "Hf": 0.0, "Ba": 0.02, "Pa": 0.0}, "lowest_empty_state_shares": {"O": 0.11, "Si": 0.0, "Hf": 0.0, "Ba": 0.01, "Pa": 0.88}, "threshold_shift_V": 0.469, "largest_force_left_eV_per_angstrom": 0.074, "dopants": {"Ba": {"effective_coordination_number": 5.56, "oxygen_bond_angstrom": 2.686, "share_of_its_oxygens_on_Si": 0.71, "share_of_its_oxygens_on_Hf": 0.24}, "Pa": {"effective_coordination_number": 5.52, "oxygen_bond_angstrom": 2.175, "share_of_its_oxygens_on_Si": 0.27, "share_of_its_oxygens_on_Hf": 0.55}}, "Si_O_Si_bridges": 41, "oxygens_on_one_Si": 14, "O_O_bonds": 0}, "HSE06_on_that_structure": {"vacuum_step_hafnia_less_silica_eV": -1.535, "slab_gap_eV": 3.975}, "structure_from_the_learned_potentials": {"cell_angstrom": [10.5, 10.5, 30.0], "elements": "O Si Si Si O O O Si O O O O O O O Si O O Si Si O O Si O O Si O O Si O Si O Si O Si O O O Si O O O O O Si Si O O O Si O O O O Si O O Si O O O O O Si O Si O Si Si Si O O O O Hf O O O Hf Hf O Hf O Hf Hf O O Hf O O O O Hf O O O O Hf Hf O O O Hf O O Hf O O O O Hf O Hf Hf O O Hf Hf Hf O O O O O O O O O Hf O O Hf Hf Hf Hf O O O O Hf O O O O O Ba Pa O O O O O Ba Pa O O Ba O Pa Ba O Pa O O O O", "tags": "0001010110010101001110110111000101111000000100001001010101111010110001011212121111122222121211121222222211212221121212112122121111212212112221111111111111111111111111", "positions_angstrom": [[7.743, 0.365, 5.717], [9.655, 6.299, 8.336], [7.18, 1.645, 6.592], [8.151, 6.723, 11.104], [1.966, 5.513, 5.919], [2.635, 4.132, 9.753], [10.245, 7.582, 7.551], [2.0, 8.944, 10.39], [1.431, 10.325, 11.025], [6.762, 8.245, 5.523], [7.498, 1.3, 8.17], [8.526, 2.183, 18.965], [8.402, 5.485, 7.686], [5.473, 9.517, 12.268], [0.429, 5.288, 8.258], [0.823, 6.605, 15.088], [3.124, 0.401, 6.944], [3.268, 7.054, 7.682], [0.159, 7.514, 12.312], [3.046, 3.622, 11.255], [6.922, 5.658, 11.29], [9.973, 4.476, 5.966], [5.25, 5.743, 11.263], [4.804, 6.876, 12.377], [5.882, 6.712, 7.51], [2.304, 2.096, 16.246], [7.554, 8.11, 11.674], [7.208, 10.233, 10.305], [1.796, 0.036, 7.814], [5.55, 1.588, 6.393], [4.544, 6.226, 8.268], [0.988, 7.751, 10.89], [3.195, 3.532, 8.36], [8.919, 6.803, 9.693], [7.806, 0.399, 14.582], [10.146, 5.506, 15.272], [7.818, 3.726, 17.104], [1.057, 1.199, 8.708], [6.973, 10.341, 8.719], [4.412, 6.795, 5.384], [4.245, 4.676, 7.886], [9.366, 8.758, 5.532], [4.045, 2.17, 8.469], [2.183, 4.112, 12.46], [7.913, 9.271, 6.112], [8.308, 4.665, 6.288], [7.144, 5.593, 5.485], [2.264, 9.379, 8.859], [4.61, 4.262, 11.453], [2.872, 6.86, 6.104], [5.365, 10.351, 8.361], [4.826, 6.376, 9.838], [7.734, 9.245, 7.761], [3.471, 8.542, 10.881], [6.051, 6.814, 5.898], [8.603, 1.818, 14.795], [7.751, 3.126, 6.262], [7.032, 9.638, 11.805], [9.99, 8.824, 12.838], [1.051, 6.766, 13.44], [9.407, 6.358, 12.099], [1.903, 3.441, 7.348], [0.145, 2.017, 11.268], [0.908, 4.65, 6.825], [2.78, 1.991, 10.957], [4.239, 8.421, 12.279], [0.64, 10.018, 6.843], [0.274, 8.526, 6.352], [4.538, 0.976, 7.511], [1.313, 1.378, 10.407], [1.712, 7.989, 5.714], [7.72, 0.058, 12.953], [8.815, 3.968, 20.782], [2.248, 5.776, 22.795], [10.014, 2.355, 20.45], [10.221, 2.28, 22.589], [0.859, 5.822, 18.997], [2.248, 9.276, 22.798], [4.59, 2.277, 20.525], [4.756, 5.752, 20.45], [5.436, 5.344, 15.448], [9.96, 5.731, 20.457], [0.866, 7.594, 20.946], [3.714, 9.275, 24.195], [6.378, 0.532, 23.094], [7.494, 2.283, 22.796], [4.966, 5.781, 22.611], [6.378, 7.53, 23.094], [0.477, 8.089, 15.74], [5.009, 0.529, 24.568], [3.431, 1.45, 15.204], [7.824, 4.032, 24.612], [9.933, 9.316, 20.449], [6.087, 3.987, 20.97], [0.841, 0.564, 20.698], [7.491, 9.281, 22.799], [3.629, 0.425, 20.73], [3.714, 2.274, 24.196], [8.971, 2.28, 24.176], [10.263, 7.53, 24.543], [7.823, 0.533, 24.611], [10.219, 5.779, 22.588], [3.713, 5.775, 24.193], [4.966, 9.28, 22.612], [3.564, 4.15, 20.528], [2.203, 0.343, 19.158], [2.566, 7.524, 24.612], [8.626, 9.579, 18.792], [2.566, 4.025, 24.611], [5.009, 7.526, 24.569], [1.134, 0.525, 23.076], [2.832, 3.443, 17.024], [2.1, 7.485, 19.331], [1.134, 4.025, 23.074], [2.954, 2.212, 19.279], [2.566, 0.525, 24.616], [7.364, 3.964, 19.28], [8.971, 5.779, 24.176], [2.156, 4.104, 18.976], [2.075, 0.807, 17.216], [10.264, 4.027, 24.544], [8.874, 7.576, 20.517], [10.261, 0.53, 24.544], [5.009, 4.029, 24.57], [6.105, 7.484, 20.841], [4.967, 2.282, 22.613], [6.088, 0.579, 21.036], [6.056, 9.506, 19.013], [4.716, 9.218, 20.505], [3.563, 7.43, 20.751], [2.249, 2.274, 22.798], [9.799, 9.177, 16.942], [1.133, 7.526, 23.074], [8.97, 9.279, 24.176], [7.32, 0.574, 19.472], [7.493, 5.78, 22.797], [5.981, 7.526, 17.243], [0.885, 3.988, 20.893], [7.824, 7.53, 24.61], [6.378, 4.031, 23.094], [10.219, 9.28, 22.589], [3.356, 5.957, 18.612], [0.418, 2.968, 18.587], [9.813, 0.738, 17.048], [3.285, 9.156, 18.989], [0.598, 0.328, 13.474], [9.585, 2.705, 16.744], [8.557, 5.594, 18.971], [8.657, 7.583, 17.174], [5.98, 5.449, 18.872], [0.693, 9.089, 18.748], [8.561, 9.67, 15.325], [10.404, 3.967, 12.969], [4.232, 6.655, 16.322], [6.281, 0.574, 15.166], [5.434, 8.202, 14.818], [5.482, 2.976, 16.252], [2.292, 6.151, 15.633], [4.397, 9.883, 15.118], [7.773, 6.898, 14.891], [3.262, 9.04, 13.429], [7.325, 7.489, 18.826], [5.943, 2.22, 18.965], [0.927, 2.452, 15.435], [3.39, 8.624, 16.422], [8.822, 0.536, 20.856]]}, "structure_after_r2SCAN": {"cell_angstrom": [10.5, 10.5, 30.0], "elements": "O Si Si Si O O O Si O O O O O O O Si O O Si Si O O Si O O Si O O Si O Si O Si O Si O O O Si O O O O O Si Si O O O Si O O O O Si O O Si O O O O O Si O Si O Si Si Si O O O O Hf O O O Hf Hf O Hf O Hf Hf O O Hf O O O O Hf O O O O Hf Hf O O O Hf O O Hf O O O O Hf O Hf Hf O O Hf Hf Hf O O O O O O O O O Hf O O Hf Hf Hf Hf O O O O Hf O O O O O Ba Pa O O O O O Ba Pa O O Ba O Pa Ba O Pa O O O O", "tags": "0001010110010101001110110111000101111000000100001001010101111010110001011212121111122222121211121222222211212221121212112122121111212212112221111111111111111111111111", "positions_angstrom": [[7.743, 0.365, 5.717], [9.655, 6.299, 8.336], [7.18, 1.645, 6.592], [8.183, 6.644, 11.084], [1.966, 5.513, 5.919], [2.644, 4.074, 9.784], [10.245, 7.582, 7.551], [2.006, 8.884, 10.36], [1.425, 10.249, 11.013], [6.762, 8.245, 5.523], [7.498, 1.3, 8.17], [9.086, 1.908, 18.66], [8.402, 5.485, 7.686], [5.529, 9.419, 12.203], [0.429, 5.288, 8.258], [1.205, 6.357, 14.855], [3.124, 0.401, 6.944], [3.268, 7.054, 7.682], [0.259, 7.357, 12.206], [3.127, 3.491, 11.246], [6.946, 5.594, 11.249], [9.973, 4.476, 5.966], [5.274, 5.672, 11.234], [4.805, 6.792, 12.351], [5.882, 6.712, 7.51], [2.853, 1.932, 15.949], [7.631, 8.024, 11.695], [7.25, 10.177, 10.296], [1.796, 0.036, 7.814], [5.55, 1.588, 6.393], [4.544, 6.226, 8.268], [0.992, 7.662, 10.754], [3.195, 3.532, 8.36], [8.923, 6.812, 9.676], [8.016, 0.135, 14.575], [10.528, 5.281, 15.123], [8.313, 3.513, 16.903], [1.057, 1.199, 8.708], [6.973, 10.341, 8.719], [4.412, 6.795, 5.384], [4.245, 4.676, 7.886], [9.366, 8.758, 5.532], [4.045, 2.17, 8.469], [2.332, 3.883, 12.53], [7.913, 9.271, 6.112], [8.308, 4.665, 6.288], [7.144, 5.593, 5.485], [2.264, 9.379, 8.859], [4.682, 4.169, 11.39], [2.872, 6.86, 6.104], [5.365, 10.351, 8.361], [4.836, 6.356, 9.835], [7.734, 9.245, 7.761], [3.454, 8.491, 10.913], [6.051, 6.814, 5.898], [8.791, 1.573, 14.797], [7.751, 3.126, 6.262], [7.086, 9.543, 11.778], [10.13, 8.627, 12.859], [1.258, 6.548, 13.191], [9.468, 6.23, 12.029], [1.903, 3.441, 7.348], [0.192, 1.946, 11.253], [0.908, 4.65, 6.825], [2.847, 1.873, 10.892], [4.281, 8.353, 12.276], [0.64, 10.018, 6.843], [0.274, 8.526, 6.352], [4.538, 0.976, 7.511], [1.351, 1.309, 10.393], [1.712, 7.989, 5.714], [7.821, -0.106, 12.948], [9.343, 3.691, 20.514], [2.774, 5.52, 22.524], [10.549, 2.097, 20.19], [10.747, 2.025, 22.318], [1.393, 5.573, 18.734], [2.775, 9.02, 22.527], [5.133, 2.041, 20.256], [5.266, 5.52, 20.203], [5.912, 5.143, 15.072], [10.486, 5.491, 20.189], [1.405, 7.36, 20.651], [4.241, 9.019, 23.925], [6.905, 0.276, 22.823], [8.02, 2.027, 22.525], [5.493, 5.525, 22.34], [6.905, 7.274, 22.823], [0.904, 7.861, 15.495], [5.536, 0.273, 24.297], [3.898, 1.367, 14.804], [8.351, 3.776, 24.341], [10.454, 9.053, 20.187], [6.6, 3.719, 20.708], [1.367, 0.314, 20.432], [8.018, 9.026, 22.528], [4.135, 0.21, 20.482], [4.241, 2.018, 23.925], [9.498, 2.024, 23.905], [10.79, 7.274, 24.272], [8.349, 0.277, 24.34], [10.746, 5.523, 22.318], [4.24, 5.519, 23.922], [5.492, 9.024, 22.342], [4.084, 3.908, 20.264], [2.74, 0.149, 18.909], [3.093, 7.268, 24.341], [9.122, 9.3, 18.541], [3.093, 3.769, 24.34], [5.536, 7.27, 24.298], [1.661, 0.269, 22.806], [3.396, 3.245, 16.756], [2.632, 7.262, 19.018], [1.661, 3.769, 22.803], [3.53, 1.978, 18.977], [3.092, 0.269, 24.346], [7.885, 3.72, 19.034], [9.498, 5.523, 23.905], [2.7, 3.869, 18.713], [2.873, 0.519, 16.844], [10.791, 3.771, 24.274], [9.403, 7.324, 20.252], [10.788, 0.274, 24.273], [5.536, 3.773, 24.299], [6.608, 7.242, 20.583], [5.494, 2.026, 22.342], [6.604, 0.324, 20.763], [6.573, 9.236, 18.764], [5.232, 8.984, 20.256], [4.068, 7.182, 20.459], [2.775, 2.018, 22.527], [10.285, 8.925, 16.743], [1.66, 7.27, 22.803], [9.496, 9.024, 23.905], [7.834, 0.315, 19.205], [8.02, 5.524, 22.526], [6.471, 7.18, 16.957], [1.413, 3.727, 20.619], [8.351, 7.274, 24.34], [6.905, 3.775, 22.824], [10.746, 9.024, 22.318], [3.89, 5.704, 18.32], [0.992, 2.641, 18.333], [10.456, 0.467, 16.737], [3.792, 8.971, 18.786], [0.843, 0.123, 13.495], [10.048, 2.447, 16.574], [9.08, 5.349, 18.743], [9.162, 7.299, 16.948], [6.533, 5.235, 18.666], [1.206, 8.865, 18.463], [8.869, 9.446, 15.257], [10.496, 3.854, 12.842], [4.657, 6.353, 16.034], [6.519, 0.221, 15.245], [5.553, 8.079, 14.703], [6.068, 2.77, 15.833], [2.695, 5.895, 15.308], [4.51, 9.706, 15.21], [8.122, 6.856, 14.67], [3.363, 8.985, 13.477], [7.823, 7.222, 18.547], [6.492, 1.965, 18.698], [1.387, 2.253, 15.307], [3.682, 8.2, 16.431], [9.334, 0.282, 20.585]]}, "run_times": ["melt and quench of 2 cells with the learned potential PET-MAD, 64 runs (166 atoms): 2,533 to 7,048 s each on 4 vCPUs (AMD EPYC, Intel Xeon).", "r²SCAN relaxation, 128 runs (166 atoms): 292 to 1,799 s each on 16 vCPUs (AMD EPYC, Intel Xeon).", "HSE06 single point, 4 runs (166 atoms): 450 to 884 s each on 16 vCPUs (AMD EPYC, Intel Xeon)."]}